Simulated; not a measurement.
{"formula": "Ni4Cu4Zn", "space_group": "I4/mmm", "property": "orbital make-up of the electronic states", "method": {"name": "r²SCAN, with Löwdin's projections of the states", "program": "our DFT code", "known_error": "In our tests on 61 crystals, our DFT code and VASP agreed within 0.05 eV on a centre and 1 point on a share nine times in ten, but another choice of orbitals often changes a share by 10 to 60% of itself, and typically moves a centre by 0.1 eV, or by 0.3 for an early metal's d and 0.7 for a metal's p."}, "notes": ["Our DFT code projects the states on free atoms' orbitals, made orthogonal by Löwdin's method, and our own script averages over energy, so counts and shares are approximate.", "A shell's centre is the mean energy of the middle 80% of its filled states, over all its element's atoms, and its marks are the means around their 10% and 90% points. Its count includes its share of the bonds, so a formally empty shell has one too.", "In our tests against measurement (in arXiv:1505.05245 and arXiv:2007.11150), r²SCAN put the d states of Zn and Cd 1.6 to 3.2 eV too high.", "Energies are from the Fermi level, and states are counted down to −12 eV, or −17 for Zn 3d. A shell may have gaps between its marks, so its centre is a mean and needn't be a level. Weight in a distant band can pull a mark far out, and the centre too.", "Densities of states are of both spins, and are converged to about 5%, except beside narrow peaks and in dips. Those at the Fermi level are averaged over about 0.1 eV, so beside a steep edge they take in its tail.", "The rest of the states lies in shells that aren't named, such as most elements' outer s, or in no orbital, as between the atoms. Most metals' empty p shells aren't projected on, so their neighbours' counts and shares take in part of that weight."], "caution": "The crystal's structure or ground state is in some doubt; see the notes after the results.", "values": {"filled_shells": {"Ni 3d": {"electrons_per_atom": 8.9, "centre_eV": -1.68, "lower_mark_eV": -3.8, "upper_mark_eV": -0.4}, "Cu 3d": {"electrons_per_atom": 9.8, "centre_eV": -3.03, "lower_mark_eV": -4.4, "upper_mark_eV": -1.5}, "Zn 3d": {"electrons_per_atom": 10.0, "centre_eV": -7.49, "lower_mark_eV": -7.7, "upper_mark_eV": -6.7}}, "states_at_the_fermi_level_per_eV_per_atom": 0.55, "mean_states_per_eV_per_atom_in_ranges_from_the_fermi_level": {"−1.5 to 0 eV": 1.76, "−0.3 to 0 eV": 0.88, "0 to 0.3 eV": 0.48, "0 to 1.5 eV": 0.37}, "shares_at_the_fermi_level_percent": {"Ni 3d": 69, "Cu 3d": 11, "the rest": 20}, "states_at_the_fermi_level_per_eV_per_atom_of_its_element": {"Ni 3d": 0.86, "Cu 3d": 0.13, "Zn 3d": 0.009}}, "structure": {"cell": {"a": 7.463, "c": 3.582}, "sites": [["Ni", "8i", 0.3385, 0, 0], ["Cu", "8h", 0.3312, 0.3312, 0], ["Zn", "2a", 0, 0, 0]], "relaxed_in": "r²SCAN", "starting_structure": "a calculated one from the Alexandria database"}, "ground_state": {"method": "r²SCAN", "program": "our DFT code", "energy_above_hull_meV_per_atom": 39, "magnetic_order": "antiferromagnetic"}, "notes_on_the_results": {"notes": ["Within 1.5 eV of the Fermi level the density of states, per eV and atom and averaged over about 0.1 eV, is highest (2.27) at −1.05 eV. Within 1.5 eV of the Fermi level it is lowest (0.28) at +1.25 eV.", "The remaining notes are on the crystal's structure and ground state.", "DFT often gives a metal weak moments that the real one lacks, so this one's may not be real."]}, "run_times": {"this_property": ["Our DFT code, r²SCAN single point with density of states (18 atoms, 250 k-points, 1,458-point k-mesh for the density of states, spin-polarised): 94 s on 16 vCPUs (Intel Xeon)."]}}